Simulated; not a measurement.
{"formula": "ZnSiN2", "space_group": "Pna2_1", "property": "an insulator's quasiparticle gap, as photoemission measures it", "method": {"name": "G₀W₀, starting from the crystal as relaxed in r²SCAN", "program": "dft", "settings": {"start": "r²SCAN"}, "as_run": ["G₀W₀ from r²SCAN, by the DFT code, on the structure that r²SCAN relaxed in the DFT code, with the screening's full dependence on frequency and without spin–orbit coupling or phonons. G₀W₀'s gap includes the effect of the self-energy's off-diagonal terms."], "by_quantity": ["band gap, least direct gap: G₀W₀ from r²SCAN"], "in_general": "One step of many-body perturbation theory corrects a starting functional's band edges for screened exchange and correlation. Excitons, phonons and spin–orbit coupling, which usually lower absorption edges, are left out. Started from r²SCAN it averaged 0.1 eV above 24 simple solids' measured gaps, and started from HSE06 0.3, scattering by 0.2. Those tests extrapolated the basis, where this calculation takes the DFT code's correction for it, and their errors needn't hold where compact d or f levels form a band edge. None of these tests had the self-energy's off-diagonal terms. The DFT code calculates the quasiparticle levels. Our own scripts extrapolate them in k-points, apply the DFT code's correction for the incomplete basis and the effect of its off-diagonal terms, interpolate the corrections onto the crystal's denser bands, and for heavy atoms may estimate spin–orbit coupling from its effect in r²SCAN."}, "caution": "Some of these results are doubtful; see the notes after them.", "structure": {"cell": {"a": 5.235, "b": 6.254, "c": 5.022}, "sites": [["Zn", "4a", 0.0836, 0.1245, 0], ["Si", "4a", 0.0727, 0.6251, 0.001], ["N", "4a", 0.0555, 0.5988, 0.3469], ["N", "4a", 0.1077, 0.1519, 0.4055]], "relaxed_in": "r²SCAN", "starting_structure": "a calculated one from the Materials Project"}, "values": {"band_gap_by_G₀W₀_from_r²SCAN_in_eV": 5.34, "least_direct_gap_by_G₀W₀_from_r²SCAN_in_eV": 5.69, "excess_of_the_least_direct_gap_over_the_band_gap_by_G₀W₀_from_r²SCAN_in_eV": 0.35}, "notes_on_the_results": {"notes": ["G₀W₀ from r²SCAN, by the DFT code, on the structure that r²SCAN relaxed in the DFT code, with the screening's full dependence on frequency and without spin–orbit coupling or phonons. G₀W₀'s gap includes the effect of the self-energy's off-diagonal terms.", "Band gap by G₀W₀: 5.34 eV, indirect, from the zone-boundary point k = (0, 0.5, 0.5) to Γ. The least direct gap is 5.69 eV, at Γ. Here k is in the reciprocal axes of the conventional cell.", "In r²SCAN, G₀W₀'s two edge states lie 3.87 eV apart. With bare exact exchange in place of r²SCAN's exchange and correlation they would lie 12.7 eV apart, so screening and the bands' mixing together take back 7.3 eV. The quasiparticles' weights Z are 0.80 at the top and 0.83 at the bottom.", "Convergence: 32 k-points, with the screening and the empty bands cut off at 100 eV, give an unconverged 5.16 eV between the two states that form the edges once the basis is corrected, but before the bands mix. Extrapolating the mesh, from 16 and 32 points, changes that by −0.01 eV. The DFT code's own correction for the incomplete basis, taken from two further runs on that finer mesh, one without it and one with it and with the program's own choice of bands and screening cutoff, changes it by +0.25 eV. The self-energy's off-diagonal terms, which let the bands mix, are from one more run on that mesh, and change the gap by −0.06 eV. The numerical error is about ±0.25 eV, mostly from the basis. That error's share from the basis isn't measured for this crystal, but is taken as 40% of the correction, and at least 0.25 eV. That of the mixing isn't estimated, and is left out.", "Where r²SCAN mixes Zn's filled 3d levels into the valence top, the off-diagonal terms can undo part of that and raise the top, though no second code has checked by how much. The weights Z, the gaps between the same states and any remark on the bands' order are for the states before they mix. The compact d levels of Zn converge very slowly with the basis in GW, so where they form a band edge, the gap rests on the DFT code's correction for that basis, and may be off by a few tenths of an eV. But its accuracy isn't established for Zn, where the error may be larger. Spin–orbit coupling changes r²SCAN's gap by under 0.02 eV.", "The self-energy's off-diagonal terms, which G₀W₀ usually leaves out, are included here."], "on_the_method": {"caveats": ["Where r²SCAN mixes Zn's filled 3d levels into the valence top, the off-diagonal terms can undo part of that and raise the top, though no second code has checked by how much. The weights Z, the gaps between the same states and any remark on the bands' order are for the states before they mix. The compact d levels of Zn converge very slowly with the basis in GW, so where they form a band edge, the gap rests on the DFT code's correction for that basis, and may be off by a few tenths of an eV. But its accuracy isn't established for Zn, where the error may be larger.", "The self-energy's off-diagonal terms, which G₀W₀ usually leaves out, are included here.", "The numerical error is about ±0.25 eV, mostly from the basis. That error's share from the basis isn't measured for this crystal, but is taken as 40% of the correction, and at least 0.25 eV. That of the mixing isn't estimated, and is left out."], "uncertainty_of_the_calculation": {"band gap": "0.25 eV"}}}, "run_times": {"this_calculation": ["G₀W₀@r²SCAN quasiparticle energies with their ground state, 2 runs (16 atoms, 425 bands, 100 eV screening cutoff): 26 s (16 k-points) and 52 s (32 k-points) on 4 vCPUs (AMD EPYC).", "G₀W₀@r²SCAN quasiparticle energies without the basis correction, with their ground state (16 atoms, 32 k-points, 425 bands, 100 eV screening cutoff): 2.6 min on 4 vCPUs (Intel Xeon).", "G₀W₀@r²SCAN quasiparticle energies with the basis correction, with their ground state (16 atoms, 32 k-points, 281 bands, 101 eV screening cutoff): 2.9 min on 4 vCPUs (Intel Xeon).", "G₀W₀@r²SCAN quasiparticle energies with the basis correction and off-diagonal terms, with their ground state (16 atoms, 32 k-points, 281 bands, 101 eV screening cutoff): 5.3 min on 4 vCPUs (Intel Xeon).", "r²SCAN single point with band energies (16 atoms, 72 k-points, bands at 7 k-points): 11 s on 4 vCPUs (AMD EPYC).", "r²SCAN+SOC single point with band energies (16 atoms, 72 k-points, with a search for the band edges over many further k-points): 17 s on 16 vCPUs (AMD EPYC).", "Together these used 53 vCPU-minutes."]}}